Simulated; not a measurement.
{"formula": "Y4Rh7As6", "space_group": "Im-3m", "property": "optical response and colour of a metal", "method": {"name": "r²SCAN", "program": "dft", "known_error": "In our tests on 21 metals, its reflectance near 633 nm missed the measured one by 4 percentage points in the median, but by 19 to 28 in copper, TiN and AuAl₂, and in an earlier test by 38 in VN."}, "notes": ["The spectrum is that of independent particles, without local fields or spin–orbit coupling. The free electrons' damping isn't calculated, but taken as 0.1 eV. The transitions between bands are smeared by 0.1 eV, and their lifetimes, which would smooth peaks and dips, are left out.", "A reflectance is a flat surface's at normal incidence, and the colour is that of its mirror reflection in daylight. They and ε are means over polarisations. The film is free-standing and has that mean ε, and the sunlight is AM1.5G. The sphere is far smaller than the wavelength, and a value for a range is a mean over photon energy. The dip is the lowest clear local minimum from 390 to 750 nm, and its place is only rough.", "The lowest plasmon is taken as the first energy at which ε₁ rises through zero with an ε₂ under 2, or under 5 if that zero is sharp. The strongest peak of energy loss can lie far higher. Over 8 eV ε₁ often grazes zero, so the plasmon can be many eV wide, and another zero could have counted. Its energy hasn't been tested against measurement."], "values": {"unscreened_plasma_energy_of_free_electrons_eV": 2.8, "lowest_plasmon_eV": 17.12, "interband_onset_eV": null, "reflectance_percent": {"450 nm": 41, "550 nm": 52, "633 nm": 52, "650 nm": 51}, "permittivity_at_633_nm": {"ε1": 5.1, "ε2": 22}, "dip_in_reflectance": {"wavelength_nm": 710, "reflectance_percent": 47}, "interband_ε2": {"0.5 eV": 36, "0.75 eV": 40, "1 eV": 36, "1.25 eV": 28, "1.5 eV": 22, "2 eV": 21, "3 eV": 12, "5 eV": 11}, "colour_CIELAB": {"L*": 77, "a*": -4, "b*": 10, "C*": 10}, "sunlight_absorbed_by_an_opaque_piece_percent": 47, "daylight_through_a_10_nm_film_percent": 24, "absorption_of_a_small_sphere_in_water_um2_per_um3": {"400 to 700 nm": 16, "700 to 1350 nm": 5.5}, "mean_interband_ε2_from_800_to_2500_nm": 32}, "structure": {"cell": {"a": 8.362}, "sites": [["Y", "8c", 0.25, 0.25, 0.25], ["Rh", "2a", 0, 0, 0], ["Rh", "12d", 0.25, 0, 0.5], ["As", "12e", 0.3203, 0, 0]], "relaxed_in": "r²SCAN", "starting_structure": "a calculated one from the Alexandria database"}, "ground_state": {"method": "r²SCAN", "program": "dft", "energy_above_hull_meV_per_atom": 8, "magnetic_order": "none"}, "notes_on_the_results": {"notes": ["The mean ε₁ first rises through zero at 0.50 eV, but with an ε₂ of 42 that is too damped to count as a plasmon. The lowest zero that is sharp, or has little loss, is the plasmon at 17.12 eV.", "The mean ε₂ of the transitions between bands is already over 1 at 0.3 eV, the lowest energy that is looked at, so no onset is given. A clear window, in which it stays under 1 just above the plasmon, is looked for only where the plasmon lies under 5 eV.", "The absorption of a small sphere of it in water has no strong, clear peak between 0.5 and 5 eV, but rises to 40 μm² per μm³ by 5 eV. The sphere's plasmon needs ε₁ near −3.5 and a small ε₂."]}, "run_times": {"this_property": ["r²SCAN single point with independent-particle optics (17 atoms, 6×6×6 k-mesh, 270 bands, k·p interpolation between the k-points): 2.0 min on 4 vCPUs (Intel Xeon)."]}}